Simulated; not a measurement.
{"formula": "NaCa2PuS4", "space_group": "P2/m", "property": "Bader charges", "method": {"name": "r²SCAN, with Bader's analysis of the density", "program": "our DFT code", "known_error": "In our tests on over 100 crystals, our DFT code's and VASP's mean charges of an element differed by 0.01 e in the median, and by about 0.3 e at most, in perchlorates, where our DFT code's match a calculation with all the electrons."}, "notes": ["A Bader charge is not an oxidation state: in a salt it's usually smaller, and in an alloy it also counts how the atoms share the space.", "Our own script averages the atoms' charges, and gives any maximum of the density on a bond between two like atoms of a non-metal or metalloid to those atoms.", "The values leave out spin–orbit coupling.", "The remaining notes are on the crystal's structure and ground state.", "A partly filled 5f shell has several states in r²SCAN, and a calculation can end in one that is up to 0.1 eV per atom above the lowest, with another gap and another ranking of the magnetic orders.", "r²SCAN puts the filled 5f levels of plutonium too high and the empty ones too low, so the real gap may be much wider than r²SCAN's.", "With spin–orbit coupling a gap in r²SCAN is usually too narrow, so it needn't be nearer the real one than the gap without.", "r²SCAN can choose the wrong magnetic order, or give one to a crystal that really has none."], "caution": "The crystal's structure or ground state is in some doubt; see the notes after the results.", "values": {"mean_charges_e": {"Na": 0.86, "Ca": 1.52, "Pu": 1.83, "S": -1.43}, "mean_basin_volumes_Å3": {"Na": 9.0, "Ca": 13.4, "Pu": 20.7, "S": 32.4}}, "structure": {"cell": {"a": 6.937, "b": 4.071, "c": 6.954, "beta": 108.67}, "sites": [["Na", "1a", 0, 0, 0], ["Ca", "1f", 0, 0.5, 0.5], ["Ca", "1g", 0.5, 0, 0.5], ["Pu", "1e", 0.5, 0.5, 0], ["S", "2m", 0.2552, 0, 0.7529], ["S", "2n", 0.2608, 0.5, 0.2547]], "relaxed_in": "r²SCAN", "starting_structure": "a calculated one from the Alexandria database"}, "ground_state": {"method": "r²SCAN", "program": "our DFT code", "energy_above_hull_meV_per_atom": 32, "magnetic_order": "ferromagnetic", "kind_of_order_is_decided_in_this_method": false}, "notes_on_the_results": {"notes": ["The remaining notes are on the crystal's structure and ground state.", "The ground state's moments on plutonium are the spins alone, without the orbital moments that spin–orbit coupling brings. The real moments on plutonium, and their order, may be quite different, or they may vanish.", "The magnetic order is undecided, since the states that were compared may fill their orbitals differently."]}, "run_times": {"this_property": ["Our DFT code, r²SCAN single point with Bader charges (8 atoms, 224 k-points, spin-polarised): 26 s on 16 vCPUs (Intel Xeon)."]}}